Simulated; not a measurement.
{"formula": "YRe4Si2", "space_group": "P4_2/mnm", "property": "electric field gradients and quadrupole couplings", "method": {"name": "r²SCAN", "program": "dft", "known_error": "In our tests on 74 crystals, 83 quadrupole couplings of various elements lay typically 10% from the measured ones, and within 25% four times in five, though small ones can be far off."}, "notes": ["The gradients are for atoms at rest. Vzz is the tensor's principal value of largest size. A coupling is the size of eQVzz/h, for the isotope's tabulated quadrupole moment Q (Stone, IAEA, INDC(NDS)-0833, 2021). The gradients are calculated with harder PAW data than usual, which can change the gradients at elements other than Re by about a tenth.", "Spin–orbit coupling is left out, which can move the gradients at and beside Re. In our tests it moved some heavy elements' by next to nothing, and Bi's in Bi₂Se₃ by over half."], "caution": "Some of these results are doubtful; see the notes after them.", "structure": {"cell": {"a": 7.362, "c": 4.122}, "sites": [["Y", "2a", 0, 0, 0], ["Re", "8i", 0.1576, 0.5938, 0], ["Si", "4f", 0.2908, 0.2908, 0]], "relaxed_in": "r²SCAN", "starting_structure": "a calculated one from the Materials Project"}, "values": {"sites": {"Y": {"Vzz_1e21_V_per_m2": 3.02, "asymmetry": 0.18}, "Re": {"Vzz_1e21_V_per_m2": 6.85, "asymmetry": 0.93, "Vzz_axis": "at right angles to c", "isotope": "187Re", "quadrupole_coupling_size_MHz": 321, "highest_NQR_line_MHz": 85.9}, "Si": {"Vzz_1e21_V_per_m2": 2.26, "asymmetry": 0.57}}}, "ground_state": {"method": "r²SCAN", "program": "dft", "energy_above_hull_meV_per_atom": 0, "magnetic_order": "none"}, "notes_on_the_results": {"notes": ["By Löwdin's projections, Re's d orbitals hold 6.06 electrons, and dxy + dx²−y² − (dxz + dyz)/2 − dz² is −0.13, with z along the axis of Vzz. These counts move charge from anions to cations, so they compare only between sites with like neighbours, and to about 0.03 electron. A positive imbalance makes Vzz more positive, but uneven p orbitals, which aren't counted, often outweigh it.", "At Y and Si, a coarser mesh of k-points may change the gradient by up to a quarter, or by 0.04 × 10²¹ V/m² where it is small.", "Where the asymmetry is near 1, Vzz's sign and axis say little.", "The remaining notes are on the crystal's structure and ground state.", "Learned potentials relaxed some other structures of this formula and put them higher, and DFT didn't calculate them, so one may still be lower."]}, "run_times": {"this_property": ["r²SCAN single point with electric field gradients (14 atoms, 792 k-points, 800 eV cutoff): 37 s on 16 vCPUs (AMD EPYC).", "r²SCAN single point with electric field gradients (14 atoms, 384 k-points, 800 eV cutoff): 48 s on 4 vCPUs (AMD EPYC).", "r²SCAN single point (14 atoms, 384 k-points): 26 s on 4 vCPUs (AMD EPYC).", "Together these used 15 vCPU-minutes."]}}